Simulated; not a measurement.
{"formula": "Sr2PoBr2", "space_group": "P-3m1", "property": "refractive index and optical absorption", "method": {"name": "r²SCAN with spin–orbit coupling, by independent particles, with the shift that would give HSE06's gap without the coupling, and without excitons, local fields or phonons", "program": "dft", "known_error": "In our tests it missed 15 measured gaps of compounds of Tl, Pb or Bi by 0.4 eV on average, mostly too low, and eight refractive indices were 4% too high."}, "notes": ["Each transition is smeared by 0.1 eV, which limits how well an onset is placed.", "The remaining notes are on the crystal's structure and ground state.", "Nearly all the compounds of Po from which the hull is built are copies of like elements' compounds, so a missing competing phase is likelier than usual.", "Without spin–orbit coupling, the gap in r²SCAN+rVV10 of a compound of Pb, Bi or Po can be far wider than the real one, as it is in PbTe and Bi₂Te₃.", "With spin–orbit coupling a gap in r²SCAN+rVV10 is usually too narrow, so it needn't be nearer the real one than the gap without."], "caution": "The crystal's structure or ground state is in some doubt; see the notes after the results.", "values": {"refractive_index_at_long_wavelengths": 2.14, "electronic_permittivity": 4.57, "refractive_index_at_589_nm": 2.29, "refractive_index_at_589_nm_by_polarisation": {"across c": 2.32, "along c": 2.22}, "birefringence_at_long_wavelengths": 0.059, "birefringence_at_589_nm": 0.102, "abbe_number": null, "onset_of_direct_absorption_at_1_per_μm_eV": 2.82, "onset_above_band_gap_eV": 0.17, "onset_of_direct_absorption_at_10_per_μm_eV": 3.35, "direct_absorption_at_589_nm_per_μm": 0, "efficiency_of_an_ideal_solar_cell_0.5_μm_thick_by_direct_absorption_percent": 7.0}, "structure": {"cell": {"a": 4.938, "c": 8.47}, "sites": [["Sr", "2d", "1/3", "2/3", 0.2304], ["Po", "1a", 0, 0, 0], ["Br", "2d", "1/3", "2/3", 0.6291]], "relaxed_in": "r²SCAN+rVV10", "starting_structure": "a guess, made by putting other elements into another crystal's structure, with its cell estimated from like compounds, by learned potentials and a fit to DFT's volumes"}, "ground_state": {"method": "r²SCAN+rVV10", "program": "dft", "energy_above_hull_meV_per_atom": 25, "magnetic_order": "none"}, "notes_on_the_results": {"notes": ["Every transition is moved up by 0.16 eV, which without the coupling would make the least direct gap 3.29 eV, as in HSE06. The coupling narrows r²SCAN's least direct gap by 0.63 eV, to 2.50 eV, which the shift makes 2.66 eV. It narrows r²SCAN's band gap by 0.63 eV, and the same change turns the 3.29 eV in HSE06 into 2.65 eV.", "Some polarisation reaches 1 per μm at 2.74 eV, and at 3.08 eV all of them do, a spread of 0.34 eV. By axis, it is first reached at 2.74 eV across c and 3.08 eV along c.", "Up to 10 eV, the mean ε₂, smoothed by 0.1 eV, has peaks of 4.4 at 3.8 eV, 6.6 at 5.9 eV and 4.9 at 7.8 eV.", "The mean index rises by 0.1490 from 656 to 486 nm, for an Abbe number of 8.6, which doesn't count, since the crystal absorbs at or near those wavelengths.", "Sunlight (AM1.5G) offers 4.5 mA/cm² above the band gap of 2.65 eV, of which a film 500 nm thick on a mirror, with no reflection at its front, absorbs 3.3. With only the radiative loss of a perfect absorber with that gap, a film's efficiency would be 7.0%.", "Without the coupling, by the same functional and shift, absorption would reach 1 per μm at 3.34 eV, which is 0.05 eV above its band gap of 3.29 eV; the spread between polarisations would be 0.38 eV; the index at 589 nm would be 2.23; the Abbe number would be 12.4; a film's efficiency would be 2.0%.", "The remaining notes are on the crystal's structure and ground state.", "The crystal's relaxation moved far from the starting structure.", "The crystal's strongest bonds, judged by their lengths, formed layers before its relaxation, and now form a three-dimensional network."]}, "run_times": {"this_property": ["r²SCAN single point, 2 runs (5 atoms): 6 s (75 k-points) and 15 s (243 k-points) on 4 vCPUs (Intel Xeon).", "r²SCAN single point with band energies, 2 runs (5 atoms, 75 k-points): 10 s (bands at 21 k-points) and 20 s (bands at 68 k-points) on 4 vCPUs (Intel Xeon).", "HSE06 single point with band energies (5 atoms, 36 k-points, bands at 2 k-points): 14 s on 16 vCPUs (Intel Xeon).", "r²SCAN+SOC single point with band energies (5 atoms, 75 k-points, with a search for the band edges over many further k-points): 20 s on 16 vCPUs (AMD EPYC).", "r²SCAN+SOC single point with independent-particle optics (5 atoms, 81 k-points, 10,125-point k-mesh for the optics, 82 empty bands): 16 min on 16 vCPUs (AMD EPYC).", "r²SCAN single point with independent-particle optics (5 atoms, 81 k-points, 10,125-point k-mesh for the optics, 41 empty bands): 70 s on 16 vCPUs (AMD EPYC).", "r²SCAN single point with independent-particle optics (5 atoms, 144 k-points, 41 empty bands, k·p interpolation between the k-points): 3.0 min on 4 vCPUs (Intel Xeon).", "Together these used 5.1 vCPU-hours."]}}